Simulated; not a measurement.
{"formula": "RbBr", "space_group": "Fm-3m", "property": "the elastic constants, and the bulk, shear and Young's moduli", "method": {"name": "small strains, starting from the crystal as relaxed in LDA", "program": "our DFT code", "run_in": "LDA", "as_run": ["Our DFT code strained the relaxed crystal, in LDA."], "in_general": "The cell is strained slightly along each independent direction, its atoms are relaxed, and the elastic constants are read from the stresses, in the ground state's own method and magnetic order. The moduli are Hill's means for a dense polycrystal at 0 K. They say how a perfect crystal gives at first, and nothing of when it yields or breaks. Our DFT code, VASP or ABINIT gives the forces and stresses, and our own scripts fit the constants to them. Outside our DFT code they also relax the atoms, and they correct VASP's stress for its cutoff."}, "notes": ["Our DFT code strained the relaxed crystal, in LDA."], "caution": "Some of these results are doubtful; see the notes after them.", "values": {"bulk_modulus_in_GPa": 18, "shear_modulus_in_GPa": 8, "Young's_modulus_in_GPa": 21}, "structure": {"cell": {"a": 6.668}, "sites": [["Rb", "4a", 0, 0, 0], ["Br", "4b", 0.5, 0.5, 0.5]], "relaxed_in": "LDA", "starting_structure": "a measured one from the Crystallography Open Database"}, "notes_on_the_results": {"notes": ["Elastic constants in GPa (atoms relaxed under strains of about 1%): C₁₁ = 46.1, C₁₂ = 4.6, C₄₄ = 3.8.", "A polycrystal, by Hill's mean: bulk modulus 18.4 GPa, shear modulus 8.2 GPa, Young's modulus 21.3 GPa, Poisson's ratio 0.31. The crystal is so anisotropic that the mean is only a rough guide, since Reuss's and Voigt's bounds put the shear modulus between 5.7 and 10.6 GPa."]}, "run_times": {"this_calculation": ["Our DFT code, LDA relaxation in a fixed cell for the elastic constants, 2 runs (2 atoms, 6×6×6 k-mesh, 1 step): 1 s each on 4 vCPUs (Intel Xeon)."]}}